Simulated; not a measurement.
{"formula": "Ca2FeMoO6", "space_group": "C2/m", "property": "effective masses", "method": {"name": "r²SCAN+U without spin–orbit coupling or phonons, as the bare bands' conductivity masses, averaged over each edge's carriers at 300 K", "program": "The DFT code and BoltzTraP2 26.3.1"}, "notes": ["A carrier's mass is the harmonic mean over directions.", "The distance to the next band is the least at one k-point, among the states within 0.1 eV of the edge.", "The moments are held in their order, which a real crystal may have lost at 300 K. Another order, even of nearly the same energy, can halve or double a heavy mass.", "Values are capped at 50 mₑ. A heavier mass is only rough, and the interpolation's noise can make it far too light.", "These masses can depend strongly on the U, and with the same U two codes differed by a quarter in one of our tests. Real carriers in such a crystal may hop as small polarons, which are left out.", "The remaining notes are on the crystal's structure and ground state.", "In our tests on oxides, the gap in r²SCAN with a U missed measured ones by 0.5 eV on average, and was about as often too wide as too narrow.", "r²SCAN+U can choose the wrong magnetic order, or give one to a crystal that really has none."], "caution": "Some of these results are doubtful; see the notes after them.", "structure": {"cell": {"a": 9.428, "b": 5.53, "c": 5.549, "beta": 125.66}, "sites": [["Ca", "4i", 0.2503, 0, 0.7317], ["Fe", "2a", 0, 0, 0], ["Mo", "2d", 0, 0.5, 0.5], ["O", "4i", 0.2596, 0, 0.1582], ["O", "8j", 0.056, 0.2589, 0.3207]], "relaxed_in": "r²SCAN+U (U = 2.5 eV on Fe and 2.7 eV on Mo)", "starting_structure": "a calculated one from the Alexandria database"}, "values": {"electron_mass_mₑ": 1.7, "electron_masses_by_direction_mₑ": {"at 18° from the normal to the bc plane": 1.2, "along b": 1.7, "at 18° from c": 3.4}, "electron_density_of_states_mass_mₑ": 1.6, "effective_density_of_conduction_states_at_300_K_per_cm3": 5.3e+19, "distance_to_the_next_conduction_band_of_its_spin_eV": 0.11, "hole_mass_mₑ": 4.2, "hole_masses_by_direction_mₑ": {"along b": 1.4, "at 15° from a": "over 50", "at 15° from the normal to the ab plane": "over 50"}, "hole_density_of_states_mass_mₑ": 12, "effective_density_of_valence_states_at_300_K_per_cm3": 9.9e+20, "distance_to_the_next_valence_band_of_its_spin_eV": 1.26}, "ground_state": {"method": "r²SCAN+U", "program": "dft", "energy_above_hull_meV_per_atom": 42, "magnetic_order": "antiferromagnetic"}, "notes_on_the_results": {"notes": ["Holes: 1.44 mₑ along b, 75 at 15° from a and 180 at 15° from the normal to the ab plane, with a harmonic mean of 4.21. Their density-of-states mass, with all bands and valleys, is 11.6 mₑ. At the edge's own wavevector, the next band of its spin lies 1.49 eV lower. Among the states within 0.1 eV of the edge, that vertical distance falls to about 1.26 eV.", "The magnetic cell is twice as large as the crystal's primitive cell. That folds the bands, so the next band can be the same one, brought from another wavevector.", "The remaining notes are on the crystal's structure and ground state.", "Another structure of this formula, a measured one (COD 4002219) in space group P2_1/c, lies 37 meV per atom below the crystal."], "on_the_method": {"known_error": "We have no test on magnets or on bands as narrow as its holes', whose masses depend strongly on the functional and the U, and whose real carriers often hop as small polarons."}}, "run_times": {"this_property": ["r²SCAN+U single point with band energies, 6 runs (20 atoms, 192 k-points, spin-polarised): from 17 s (bands at 1 k-point) to 2.6 min (bands at 320 k-points) on 16 vCPUs, summing to 5.6 min.", "BoltzTraP2, band interpolation and Boltzmann transport (20 atoms, 12 bands, 544 irreducible k-points): 8 s on 4 vCPUs (Intel Xeon).", "Together these used 90 vCPU-minutes."]}}